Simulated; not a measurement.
{"formula": "HfNiCuSi2", "space_group": "I-4m2", "property": "surface energy and work function", "of": {"face": "(0 0 1)", "terminations": ["half a plane of Si, with Hf at 1.14 Å beneath it as cut", "half a plane of Si, with NiCu at 1.34 Å beneath it as cut"]}, "method": {"name": "r²SCAN on a slab", "program": "dft", "known_error": "In our r²SCAN tests, work functions were 0.2 eV too low on average and up to 0.7 (37 faces of 16 crystals), and five elements' mean surface energies within 21% of measurement; compounds' are untested."}, "notes": ["The slab has no spin, so any moment that Ni would take up at the face is left out.", "The surface stress is rough: in our test on one face of a metal, it went from 0.8 to 1.9 N/m with the mesh and the thickness.", "The cut leaves half of one plane on each side, and a face that ends in a whole plane can have very different values.", "The cut breaks 14.6 Hf–Cu (3.10 Å), 14.6 Hf–Ni (3.10 Å), 14.6 Hf–Si (2.86 Å), 7.3 Cu–Si (2.29 Å), 7.3 Ni–Si (2.29 Å) and 3.6 Si–Si (2.29 Å) bonds per nm², for the two new faces together.", "The slab's two sides differ, so its energy and stress are their means, and any pair of numbers is in the order of the terminations.", "The slab is bare and stoichiometric. A learned potential (PET-OMat) chose its cut and starting positions, from which r²SCAN relaxed it, with its middle held. A reconstruction may have been missed, and no other thickness was tried.", "The values leave out spin–orbit coupling."], "structure": {"cell": {"a": 3.706, "c": 9.927}, "sites": [["Hf", "2a", 0, 0, 0], ["Ni", "2c", 0, 0.5, 0.25], ["Cu", "2d", 0, 0.5, 0.75], ["Si", "4e", 0, 0, 0.3848]], "relaxed_in": "r²SCAN", "starting_structure": "a guess, made by putting other elements into another crystal's structure, and relaxing or resizing it with learned potentials", "slab": {"atoms": 30, "thickness_A": 14.9, "surface_cell": {"a": 5.24, "b": 5.24, "gamma": 90.0}}}, "values": {"mean_surface_energy_J_per_m2": 2.02, "work_function_eV": [4.75, 4.81], "mean_tensile_surface_stress_averaged_over_directions_N_per_m": 2.0, "outer_atoms_move_out_from_slab_middle_A": [{"Si": -0.09}, {"Si": -0.23}]}, "ground_state": {"method": "r²SCAN", "program": "dft", "energy_above_hull_meV_per_atom": 0, "magnetic_order": "none"}, "notes_on_the_results": {"notes": ["Another cut of this face gives 2.32 J/m², as the mean of its two sides.", "Another cut of this face gives 2.39 J/m²."]}, "run_times": {"this_property": ["The learned potential PET-OMat, first guess at the structure, which DFT may not use (5 atoms): 6 s on 4 vCPUs (Intel Xeon).", "The learned potential PET-OMat, screening and relaxations of candidate slabs, 3 runs (at most 112 atoms): from 26 s (1 face) to 2.1 min (12 faces) on 16 vCPUs (Intel Xeon), summing to 3.1 min.", "r²SCAN relaxation in a fixed cell, 6 runs (cell with vacuum): from 26 s (15 atoms, 100 k-points, 4 steps) to 4.1 min (50 atoms, 40 k-points, 5 steps) on 16 vCPUs, summing to 8.2 min.", "r²SCAN single point, 8 runs: from 29 s (15 atoms, 225 k-points, cell with vacuum) to 2.5 min (50 atoms, 90 k-points, cell with vacuum) on 16 vCPUs (AMD EPYC), summing to 8.4 min.", "r²SCAN single point, 3 runs (5 atoms): from 50 s (3,150 k-points) to 1.7 min (3,240 k-points) on 4 vCPUs (AMD EPYC), summing to 3.9 min.", "Together these used 5.5 vCPU-hours.", "These runs were for 6 cuts of its faces together."]}}